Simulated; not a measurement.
{"formula": "MgAuO2", "space_group": "P-1", "property": "band gap", "method": {"name": "HSE06, without phonons or spin–orbit coupling, but for the values that name the coupling", "program": "dft", "known_error": "In our one test on a compound with trivalent Cu, Ag or Au, the mixed-valent AgO, HSE06's gap was a few tenths of an eV narrower than the measured one, though it often overstates other metals' gaps between d levels."}, "notes": ["HSE06's band edges were sought on its k-mesh, at points where the ground state's bands lie at or near their edges, and where its own levels pointed to a narrower gap. So a place that symmetry doesn't fix is usually taken from those bands, and is only rough.", "The change that spin–orbit coupling makes to the gap is from HSE06 made self-consistent with it.", "Coordinates of k are in the reciprocal axes of the conventional cell."], "structure": {"cell": {"a": 3.846, "b": 5.189, "c": 5.829, "alpha": 110.08, "beta": 108.49, "gamma": 97.76}, "sites": [["Mg", "2i", 0.1993, 0.7689, 0.4955], ["Au", "1a", 0, 0, 0], ["Au", "1e", 0.5, 0.5, 0], ["O", "2i", 0.1258, 0.6521, 0.7833], ["O", "2i", 0.3677, 0.2024, 0.6329]], "relaxed_in": "r²SCAN", "starting_structure": "a calculated one from the Alexandria database"}, "values": {"band_gap_eV": 2.0, "gap_type": "indirect", "valence_top_at": "zone-boundary point k = (0, 0, 0.5)", "conduction_bottom_at": "near k = (0.16, −0.34, 0.35)", "least_direct_gap_eV": 2.33, "least_direct_gap_at": "near k = (0.19, −0.21, 0.29)", "band_gap_with_spin_orbit_eV": 1.98, "least_direct_gap_with_spin_orbit_eV": 2.28}, "ground_state": {"method": "r²SCAN", "program": "dft", "energy_above_hull_meV_per_atom": 84, "band_gap_eV": 1.14, "band_gap_with_spin_orbit_eV": 1.09, "magnetic_order": "none"}, "notes_on_the_results": {"notes": ["In hindsight, the test on AgO probably shows no error of HSE06's.", "The remaining notes are on the crystal's structure and ground state.", "Another structure of this formula, one from the Materials Project in space group Cmmm, lies 18 meV per atom below the crystal."]}, "run_times": {"this_property": ["HSE06 single point with band energies, 2 runs (8 atoms): 10 s (45 k-points, bands at 3 k-points) and 23 s (175 k-points, bands at 7 k-points) on 16 vCPUs (AMD EPYC).", "HSE06+SOC single point with band energies (8 atoms, 45 k-points, bands at 3 k-points): 35 s on 16 vCPUs (AMD EPYC).", "Together these used 18 vCPU-minutes."]}}